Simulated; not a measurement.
{"formula": "BaZr2F10", "space_group": "C2/c", "property": "phonon spectrum", "method": {"name": "harmonic phonons by finite displacements in r²SCAN", "program": "The DFT code for the forces and phonopy 4.13 for the interpolation, with our own scripts for the force constants and sums", "known_error": "In our tests of r²SCAN on insulators without moments, the highest optical frequency at Γ, without any longitudinal shift, was typically 1.3% from the measured one (91 crystals) and the entropy at 298 K 1.2% (62), with nine in ten within about 6 and 4%, but one soft polar mode was 30% too low."}, "notes": ["The force constants are from frozen waves at 6 distinct wavevectors, on a superlattice that is at least 12 Å across.", "The LO–TO splitting is from Born charges and ε∞ found by perturbation theory with r²SCAN.", "The optical frequencies at Γ are without the shift of the longitudinal modes.", "The sums over the modes are given whether or not the crystal survives to each temperature, and leave out anharmonicity and thermal expansion.", "An instability between the calculated wavevectors could be missed, as could a weak one to a uniform strain.", "The Debye temperature is that of a Debye spectrum with the same mean frequency, and can lie far from the usual one, which rests on the sound waves.", "Wavevectors q are in the reciprocal axes of the conventional cell. After ≡ comes the shortest equivalent one.", "The remaining notes are on the crystal's structure and ground state.", "The gap of a halide in r²SCAN is typically 25 to 35% too narrow, by our tests."], "caution": "Some of these results are doubtful; see the notes after them.", "values": {"has_imaginary_modes": null, "highest_frequency_cm-1": 638, "optical_frequencies_at_gamma_cm-1": [34, 68, 70, 72, 74, 81, 85, 85, 86, 92, 94, 98, 100, 102, 110, 115, 118, 119, 129, 133, 138, 141, 144, 152, 154, 165, 168, 173, 179, 186, 201, 202, 203, 204, 210, 213, 218, 240, 253, 256, 256, 260, 273, 305, 306, 310, 318, 327, 332, 340, 343, 349, 364, 383, 385, 421, 422, 434, 441, 455, 455, 458, 469, 474, 482, 493, 496, 530, 534, 539, 547, 596, 605, 607, 609], "highest_longitudinal_frequency_at_gamma_cm-1": 638, "frequencies_at_zone_boundary_cm-1": {"q = (1/2, 1/2, 1/2)": [9, 27, 41, 54, 55, 60, 62, 71, 73, 83, 83, 90, 95, 95, 100, 102, 114, 114, 118, 120, 124, 127, 134, 136, 142, 148, 150, 156, 161, 165, 179, 183, 188, 191, 196, 205, 210, 214, 217, 237, 241, 248, 257, 259, 266, 274, 298, 300, 309, 328, 329, 338, 341, 345, 351, 375, 378, 390, 398, 419, 432, 442, 460, 462, 468, 469, 482, 483, 507, 527, 531, 535, 555, 573, 592, 598, 601, 610], "q = (1, 0, 0) ≡ (0, 1, 0)": [23, 39, 43, 52, 60, 63, 66, 69, 77, 80, 88, 90, 96, 100, 101, 103, 105, 107, 109, 123, 127, 127, 130, 136, 140, 150, 156, 156, 162, 174, 175, 179, 186, 197, 204, 204, 208, 213, 214, 218, 237, 248, 255, 261, 265, 271, 302, 308, 312, 325, 327, 336, 341, 350, 354, 366, 381, 383, 422, 423, 441, 442, 457, 470, 471, 475, 476, 488, 496, 499, 528, 534, 556, 565, 602, 604, 612, 619], "q = (1/2, 1/2, 0)": [30, 34, 48, 52, 58, 60, 62, 65, 69, 76, 85, 87, 93, 98, 99, 103, 110, 114, 118, 120, 126, 130, 137, 138, 142, 144, 154, 154, 156, 161, 178, 178, 191, 193, 200, 202, 208, 224, 235, 236, 237, 241, 256, 258, 270, 270, 294, 299, 312, 316, 338, 339, 343, 344, 358, 360, 382, 383, 412, 414, 447, 448, 457, 460, 466, 470, 483, 483, 501, 512, 529, 534, 541, 588, 592, 597, 612, 616], "q = (0, 0, 1/2)": [34, 34, 50, 50, 66, 66, 76, 76, 77, 77, 82, 82, 94, 94, 100, 100, 106, 106, 113, 113, 126, 126, 134, 134, 141, 141, 154, 154, 168, 168, 176, 176, 192, 192, 197, 197, 212, 212, 236, 236, 243, 243, 257, 257, 267, 267, 305, 305, 308, 308, 339, 339, 343, 343, 360, 360, 392, 392, 411, 411, 431, 431, 465, 465, 478, 478, 480, 480, 491, 491, 534, 534, 581, 581, 598, 598, 617, 617], "q = (1, 0, 1/2) ≡ (0, 1, 1/2)": [37, 37, 50, 50, 66, 66, 72, 72, 81, 81, 84, 84, 94, 94, 99, 99, 107, 107, 115, 115, 127, 127, 134, 134, 142, 142, 150, 150, 170, 170, 184, 184, 191, 191, 195, 195, 211, 211, 232, 232, 244, 244, 260, 260, 268, 268, 294, 294, 314, 314, 338, 338, 342, 342, 367, 367, 396, 396, 417, 417, 433, 433, 457, 457, 468, 468, 480, 480, 499, 499, 533, 533, 565, 565, 600, 600, 622, 622]}, "dispersion_cm-1": {"(ζ, 0, 0)": {"ζ = 0": [0, 0, 0, 34, 68, 71, 72, 76, 81, 85, 86, 86, 92, 94, 100, 102, 104, 110, 118, 119, 122, 129, 133, 138, 141, 144, 154, 154, 165, 168, 173, 179, 194, 201, 202, 204, 210, 213, 217, 219, 243, 255, 256, 260, 262, 273, 305, 306, 309, 320, 327, 338, 340, 343, 349, 364, 383, 385, 421, 422, 434, 455, 455, 458, 466, 469, 474, 493, 496, 497, 534, 539, 547, 596, 604, 607, 609, 624], "ζ = 1/2*": [32, 33, 50, 51, 58, 59, 60, 66, 71, 79, 81, 86, 91, 98, 100, 105, 113, 113, 116, 125, 125, 127, 134, 138, 142, 145, 153, 155, 158, 160, 175, 180, 191, 194, 200, 203, 208, 223, 234, 237, 239, 241, 255, 258, 269, 271, 293, 300, 313, 315, 338, 339, 342, 346, 355, 362, 382, 383, 413, 413, 448, 448, 451, 462, 472, 475, 475, 484, 499, 513, 529, 533, 542, 589, 592, 597, 611, 616], "ζ = 1": [23, 39, 43, 52, 60, 63, 66, 69, 77, 80, 88, 90, 96, 100, 101, 103, 105, 107, 109, 123, 127, 127, 130, 136, 140, 150, 156, 156, 162, 174, 175, 179, 186, 197, 204, 204, 208, 213, 214, 218, 237, 248, 255, 261, 265, 271, 302, 308, 312, 325, 327, 336, 341, 350, 354, 366, 381, 383, 422, 423, 441, 442, 457, 470, 471, 475, 476, 488, 496, 499, 528, 534, 556, 565, 602, 604, 612, 619]}, "(0, ζ, 0)": {"ζ = 0": [0, 0, 0, 34, 68, 70, 72, 74, 81, 85, 85, 86, 94, 96, 98, 102, 105, 115, 115, 118, 119, 129, 133, 138, 144, 152, 154, 161, 165, 168, 173, 180, 186, 202, 203, 204, 204, 210, 214, 219, 240, 253, 256, 256, 260, 273, 306, 309, 316, 318, 327, 332, 341, 343, 363, 364, 383, 385, 421, 422, 441, 455, 455, 458, 469, 474, 482, 491, 493, 498, 530, 534, 539, 585, 605, 607, 609, 614], "ζ = 1/2*": [14, 24, 37, 40, 61, 65, 69, 75, 81, 82, 85, 88, 97, 99, 100, 102, 105, 109, 111, 122, 122, 129, 130, 139, 140, 154, 155, 156, 164, 172, 174, 179, 186, 199, 203, 203, 208, 212, 214, 218, 239, 250, 254, 259, 263, 272, 305, 307, 314, 323, 328, 334, 341, 345, 359, 365, 383, 383, 422, 422, 440, 447, 456, 466, 469, 474, 479, 490, 494, 499, 529, 534, 545, 578, 603, 605, 611, 617], "ζ = 1": [23, 39, 43, 52, 60, 63, 66, 69, 77, 80, 88, 90, 96, 100, 101, 103, 105, 107, 109, 123, 127, 127, 130, 136, 140, 150, 156, 156, 162, 174, 175, 179, 186, 197, 204, 204, 208, 213, 214, 218, 237, 248, 255, 261, 265, 271, 302, 308, 312, 325, 327, 336, 341, 350, 354, 366, 381, 383, 422, 423, 441, 442, 457, 470, 471, 475, 476, 488, 496, 499, 528, 534, 556, 565, 602, 604, 612, 619]}, "(0, 0, ζ)": {"ζ = 0": [0, 0, 0, 34, 68, 71, 72, 80, 81, 85, 85, 86, 92, 94, 100, 102, 107, 110, 118, 119, 120, 129, 135, 138, 141, 144, 154, 156, 165, 168, 173, 179, 187, 201, 202, 204, 210, 210, 213, 219, 253, 255, 256, 258, 260, 273, 305, 306, 309, 319, 327, 340, 343, 345, 349, 371, 383, 385, 421, 422, 434, 441, 455, 458, 469, 473, 474, 493, 496, 498, 534, 539, 547, 596, 600, 607, 609, 621], "ζ = 1/4*": [18, 28, 38, 42, 60, 70, 73, 77, 79, 84, 84, 88, 91, 95, 101, 101, 103, 111, 114, 117, 125, 128, 132, 138, 139, 145, 149, 159, 164, 168, 173, 184, 189, 191, 200, 202, 211, 211, 222, 228, 248, 253, 256, 257, 263, 272, 305, 305, 309, 314, 332, 340, 343, 347, 350, 372, 378, 395, 416, 418, 428, 437, 458, 468, 472, 473, 475, 487, 494, 496, 531, 538, 561, 596, 598, 601, 612, 621], "ζ = 1/2": [34, 34, 50, 50, 66, 66, 76, 76, 77, 77, 82, 82, 94, 94, 100, 100, 106, 106, 113, 113, 126, 126, 134, 134, 141, 141, 154, 154, 168, 168, 176, 176, 192, 192, 197, 197, 212, 212, 236, 236, 243, 243, 257, 257, 267, 267, 305, 305, 308, 308, 339, 339, 343, 343, 360, 360, 392, 392, 411, 411, 431, 431, 465, 465, 478, 478, 480, 480, 491, 491, 534, 534, 581, 581, 598, 598, 617, 617]}}, "density_of_states": {"bin_width_cm-1": 40, "percent_of_modes": [3, 9, 13, 11, 9, 7, 7, 5, 7, 4, 4, 8, 4, 4, 3, 3]}, "mean_frequency_cm-1": 267, "mean_frequency_by_element_cm-1": {"Ba": 91, "Zr": 249, "F": 289}, "debye_temperature_of_the_mean_frequency_K": 513, "widest_gap_cm-1": 16, "branch_groups": [{"branches": 46, "range_cm-1": [0, 274], "kinetic_energy_percent": {"F": 70, "Zr": 17, "Ba": 13}}, {"branches": 32, "range_cm-1": [290, 638], "kinetic_energy_percent": {"F": 87, "Zr": 12}}], "zero_point_energy_meV_per_atom": 49.7, "vibrational_free_energy_meV_per_atom": {"50 K": 49, "100 K": 46, "200 K": 31, "298 K": 7, "600 K": -104, "1000 K": -310}, "vibrational_entropy_J_per_K_mol_atoms": {"50 K": 3.3, "100 K": 9.0, "200 K": 19.2, "298 K": 27.0, "600 K": 42.9, "1000 K": 55.3}, "isochoric_heat_capacity_J_per_K_mol_atoms": {"50 K": 5.5, "100 K": 11.3, "200 K": 18.0, "298 K": 21.1, "600 K": 23.8, "1000 K": 24.5}, "isochoric_specific_heat_at_298_K_J_per_g_K": 0.537, "mean_on_site_force_constant_N_per_m": {"Ba": 85, "Zr": 482, "F": 124}, "rms_displacement_along_one_axis_at_298_K_Å": null, "rms_displacement_along_one_axis_at_0_K_Å": null, "rms_displacement_by_axis_at_298_K_Å": null}, "structure": {"cell": {"a": 6.074, "b": 15.644, "c": 8.779, "beta": 106.65}, "sites": [["Ba", "4e", 0, 0.0699, 0.25], ["Zr", "8f", 0.1874, 0.3447, 0.0972], ["F", "4e", 0, 0.2988, 0.25], ["F", "4e", 0, 0.7987, 0.25], ["F", "8f", 0.1121, 0.3602, 0.5636], ["F", "8f", 0.1487, 0.2068, 0.0701], ["F", "8f", 0.194, 0.0552, 1.0001], ["F", "8f", 0.2412, 0.4328, 0.2663]], "relaxed_in": "r²SCAN", "starting_structure": "a measured one from the Crystallography Open Database"}, "ground_state": {"method": "r²SCAN", "program": "dft", "energy_above_hull_meV_per_atom": 14, "magnetic_order": "none"}, "notes_on_the_results": {"notes": ["No mode is imaginary at the wavevectors that were calculated. Between them the interpolation dips to 4i cm⁻¹ in a few modes, which is probably its own error.", "The mode of 9 cm⁻¹ at q = (1/2, 1/2, 1/2) is within the calculation's noise of zero, and so might be imaginary.", "The zone's boundary is listed only where a wave doubles the cell. The softest mode there has 81% of its kinetic energy on F and 11% on Ba. F moves furthest.", "The displacements are unsettled and may be far off, and the sums at 50 to 200 K are less sure than the rest, since they rest on the longest waves, which the interpolation makes too soft.", "The dispersion's lines are in the reciprocal axes of the conventional cell, and run from Γ up to the wave that doubles the primitive cell. A point with * is interpolated, which is least sure for the lowest branches, and can make a real mode imaginary. At ζ = 0 the longitudinal modes have their shift for that direction. Here the interpolation may well make the lowest modes too soft."]}, "run_times": {"this_property": ["r²SCAN single point, 43 runs (26 atoms, 24 k-points): 20 to 35 s each on 4 vCPUs (AMD EPYC), summing to 20 min.", "r²SCAN single point, 139 runs (52 atoms, 12 k-points): 9 to 29 s each on 16 vCPUs (AMD EPYC), summing to 38 min.", "r²SCAN DFPT permittivity and Born charges with their ground state (26 atoms, 24 k-points, further k-points of its own for the field's response): 17 s on 16 vCPUs (AMD EPYC).", "phonopy, phonon spectrum and thermal properties from given force constants (26 atoms): 11 s on 4 vCPUs (AMD EPYC).", "phonopy, phonon density of states from given force constants (26 atoms): 5 s on 4 vCPUs (AMD EPYC).", "phonopy, phonon dispersion from given force constants (26 atoms): 2 s on 4 vCPUs (AMD EPYC).", "Together these used 12 vCPU-hours."]}}